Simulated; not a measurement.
{"formula": "C3H5N3O2", "space_group": "Pna2_1", "property": "electric field gradients and quadrupole couplings", "method": {"name": "r²SCAN+rVV10", "program": "dft", "known_error": "In our tests on 74 crystals, 83 quadrupole couplings of various elements lay typically 10% from the measured ones, and within 25% four times in five, though small ones can be far off."}, "notes": ["The gradients are for atoms at rest. Vzz is the tensor's principal value of largest size. A coupling is the size of eQVzz/h, for the isotope's tabulated quadrupole moment Q (Stone, IAEA, INDC(NDS)-0833, 2021). A site's number counts its element's sites in the structure's order.", "Our tests had no ²H, and no ¹⁴N in a molecule. Where water or a CH₃, NH₃ or NH₄ group turns, a measured coupling is an average, and can be far smaller.", "The remaining notes are on the crystal's structure and ground state.", "In a crystal of molecules, the gap in r²SCAN+rVV10 was typically 35 to 45% narrower than by G₀W₀ in our tests."], "caution": "Some of these results are doubtful; see the notes after them.", "values": {"sites": {"C1": {"Vzz_1e21_V_per_m2": 2.03, "asymmetry": 0.54}, "C2": {"Vzz_1e21_V_per_m2": 3.98, "asymmetry": 0.09}, "C3": {"Vzz_1e21_V_per_m2": 1.58, "asymmetry": 0.84}, "H1": {"Vzz_1e21_V_per_m2": 2.21, "asymmetry": 0.27, "isotope": "2H", "quadrupole_coupling_size_MHz": 0.153, "highest_NQR_line_MHz": 0.125}, "H2": {"Vzz_1e21_V_per_m2": 2.75, "asymmetry": 0.06, "isotope": "2H", "quadrupole_coupling_size_MHz": 0.19, "highest_NQR_line_MHz": 0.145}, "H3": {"Vzz_1e21_V_per_m2": 2.69, "asymmetry": 0.08, "isotope": "2H", "quadrupole_coupling_size_MHz": 0.186, "highest_NQR_line_MHz": 0.143}, "H4": {"Vzz_1e21_V_per_m2": 2.66, "asymmetry": 0.08, "isotope": "2H", "quadrupole_coupling_size_MHz": 0.184, "highest_NQR_line_MHz": 0.141}, "H5": {"Vzz_1e21_V_per_m2": 2.58, "asymmetry": 0.19, "isotope": "2H", "quadrupole_coupling_size_MHz": 0.179, "highest_NQR_line_MHz": 0.142}, "O1": {"Vzz_1e21_V_per_m2": 11.6, "asymmetry": 0.94, "isotope": "17O", "quadrupole_coupling_size_MHz": 7.17, "highest_NQR_line_MHz": 1.92}, "O2": {"Vzz_1e21_V_per_m2": 11.9, "asymmetry": 0.94, "isotope": "17O", "quadrupole_coupling_size_MHz": 7.36, "highest_NQR_line_MHz": 1.97}, "N1": {"Vzz_1e21_V_per_m2": -10.0, "asymmetry": 0.88, "Vzz_axis": "at 75° to the line to its nearest atom, an H", "isotope": "14N", "quadrupole_coupling_size_MHz": 4.96, "highest_NQR_line_MHz": 4.81}, "N2": {"Vzz_1e21_V_per_m2": -11.6, "asymmetry": 0.55, "Vzz_axis": "at 85° to its shortest bond (to C)", "isotope": "14N", "quadrupole_coupling_size_MHz": 5.73, "highest_NQR_line_MHz": 5.08}, "N3": {"Vzz_1e21_V_per_m2": -6.17, "asymmetry": 0.47, "Vzz_axis": "at 89° to the line to its nearest atom, an H", "isotope": "14N", "quadrupole_coupling_size_MHz": 3.05, "highest_NQR_line_MHz": 2.65}}}, "structure": {"cell": {"a": 18.895, "b": 6.703, "c": 3.646}, "sites": [["C", "4a", 0.096, 0.0594, 0], ["C", "4a", 0.1193, 0.583, 0.4339], ["C", "4a", 0.1859, 0.8998, 0.2848], ["H", "4a", 0.0204, 0.854, 0.2058], ["H", "4a", 0.074, 0.5726, 0.6179], ["H", "4a", 0.1117, 0.4813, 0.2036], ["H", "4a", 0.1673, 0.5423, 0.5817], ["H", "4a", 0.2009, 0.1805, 1.0248], ["O", "4a", 0.0616, 0.189, 0.8361], ["O", "4a", 0.2455, 0.866, 0.4082], ["N", "4a", 0.0722, 0.8778, 0.1142], ["N", "4a", 0.127, 0.7859, 0.3084], ["N", "4a", 0.1658, 0.069, 0.0966]], "relaxed_in": "r²SCAN+rVV10", "starting_structure": "a measured one from the Crystallography Open Database"}, "ground_state": {"method": "r²SCAN+rVV10", "program": "dft", "energy_above_hull_meV_per_atom": 161, "magnetic_order": "none"}, "notes_on_the_results": {"notes": ["By Löwdin's projections, N1's p orbital along the axis of Vzz holds 1.64 electrons, and the two across it 1.17 each on average; N2's p orbital along the axis of Vzz holds 1.61 electrons, and the two across it 1.11 each on average; N3's p orbital along the axis of Vzz holds 1.57 electrons, and the two across it 1.25 each on average. These counts move charge from anions to cations, so they compare only between sites with like neighbours, and to about 0.03 electron. In our tests such counts followed large changes of a gradient, but not always those of about 10%.", "Where the asymmetry is near 1, Vzz's sign and axis say little.", "The remaining notes are on the crystal's structure and ground state.", "Its volume ends 8% smaller and its cell's c ends 6% shorter than in the measured structure from which it began. The calculation leaves out thermal and zero-point expansion.", "Another structure of this formula, a measured one (COD 4508921) in space group P-1, made of separate C₃H₃O₄ and C₃H₇N₆ groups, lies 101 meV per atom below the crystal."]}, "run_times": {"this_property": ["r²SCAN+rVV10 single point with electric field gradients (52 atoms, 100 k-points): 26 s on 16 vCPUs (Intel Xeon).", "r²SCAN+rVV10 single point (52 atoms, 100 k-points): 74 s on 16 vCPUs (Intel Xeon).", "Together these used 27 vCPU-minutes."]}}